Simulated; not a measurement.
{"material": "amorphous Sn₆₂In₂₆Zn₁₂ oxide", "nominal_atomic_percent": {"In": 9.45, "O": 63.64, "Sn": 22.55, "Zn": 4.36}, "how_its_cells_were_made": "The learned potential PET-MAD-S 1.6 cooled 6 melts of about 101 atoms (starting temperature 3600 to 3800 K) at 78 to 240 K/ps, with its pressure corrected to DFT's, to 45% of their starting temperature, and then to 300 K in a few ps. VASP, in r²SCAN+rVV10 without spin, then relaxed each glass's atoms and volume at 0 K. Springs kept the hot anions from pairing. So fast a quench leaves more disorder than a real glass has, and the composition may really crystallise or unmix.", "cell": "Number 3 of 6. One cell's values scatter about the glass's.", "atoms_in_the_cell": {"In": 10, "O": 65, "Sn": 23, "Zn": 4}, "structure": {"method": "A learned potential's quench, last relaxed in r²SCAN+rVV10 by our DFT code.", "cubic_cell_side_angstrom": 10.916, "positions_angstrom": {"In": [[4.83, 3.1, 5.99], [9.7, 10.69, 2.01], [1.36, 3.23, 9.97], [2.14, 9.5, 6.75], [4.83, 6.38, 7.02], [1.88, 6.63, 8.64], [10.04, 10.78, 5.19], [6.75, 0.89, 0.52], [6.76, 0.35, 7.78], [9.56, 1.13, 9.34]], "O": [[4.09, 7.0, 9.11], [7.48, 1.46, 2.46], [8.16, 4.78, 6.67], [6.69, 7.0, 10.81], [8.02, 3.95, 4.27], [0.08, 10.4, 9.2], [0.18, 9.94, 3.61], [10.25, 2.75, 10.34], [4.06, 7.64, 4.21], [2.95, 5.43, 3.43], [9.05, 6.83, 4.52], [6.3, 10.43, 5.89], [5.18, 4.46, 7.74], [8.64, 10.84, 0.14], [3.06, 9.8, 4.98], [1.54, 2.2, 8.18], [6.64, 2.37, 7.06], [7.32, 1.92, 9.66], [8.9, 8.34, 1.54], [8.16, 4.09, 1.41], [0.07, 5.28, 6.23], [3.1, 5.17, 0.51], [10.61, 5.78, 1.0], [10.38, 1.9, 2.3], [5.31, 1.86, 4.27], [2.75, 10.17, 8.59], [2.79, 6.08, 6.81], [1.2, 7.37, 4.79], [0.61, 5.05, 9.11], [4.51, 7.19, 1.62], [8.39, 10.04, 3.64], [8.43, 1.2, 5.32], [0.77, 0.13, 6.45], [1.24, 7.88, 10.19], [9.67, 2.91, 7.66], [5.34, 10.21, 3.47], [6.62, 9.16, 9.0], [5.08, 0.37, 9.1], [0.33, 9.72, 0.97], [5.39, 5.03, 5.07], [2.96, 10.16, 2.27], [4.91, 1.49, 1.26], [5.35, 4.33, 2.23], [10.9, 2.41, 5.1], [6.8, 6.65, 3.3], [8.23, 4.76, 9.37], [8.72, 10.72, 8.01], [1.09, 3.66, 1.16], [2.15, 0.98, 10.57], [5.72, 4.43, 10.52], [9.64, 9.05, 6.22], [3.67, 1.45, 6.85], [2.66, 3.56, 5.53], [2.16, 1.2, 4.25], [1.36, 7.53, 2.07], [4.25, 8.64, 7.12], [0.82, 8.09, 7.47], [2.98, 2.61, 2.37], [3.63, 9.19, 10.78], [0.64, 4.56, 3.52], [6.26, 9.79, 0.89], [9.33, 8.14, 9.97], [3.52, 3.06, 9.88], [6.35, 7.38, 6.0], [9.47, 6.94, 7.69]], "Sn": [[5.04, 9.01, 5.24], [3.29, 1.29, 8.87], [7.39, 5.79, 5.07], [1.71, 1.88, 6.21], [1.7, 9.96, 10.44], [6.91, 0.47, 4.13], [9.0, 3.05, 5.76], [4.78, 6.26, 10.83], [6.71, 3.62, 8.71], [9.99, 3.62, 1.17], [1.92, 8.91, 3.5], [1.84, 5.36, 5.17], [1.12, 2.59, 3.25], [9.91, 9.01, 8.23], [10.4, 7.23, 5.89], [4.87, 6.04, 3.27], [1.6, 5.54, 1.91], [4.62, 9.24, 9.07], [3.89, 0.89, 3.1], [10.66, 7.79, 0.66], [7.63, 8.82, 10.8], [4.2, 3.34, 0.86], [9.77, 4.96, 8.07]], "Zn": [[6.93, 3.32, 2.79], [7.58, 5.37, 0.2], [8.16, 8.09, 3.3], [4.59, 9.16, 1.62]]}}, "density": {"method": "The volume that VASP's r²SCAN+rVV10 gave after the learned potential's quench.", "known_error": "It was 4% from the measured density (root mean square) in 45 oxide glasses and dense films.", "g_per_cm3": 6.61}, "thermal_conductivity": {"method": "Calculated by the harmonic theory of Allen and Feldman, in r²SCAN+rVV10 without spin, by our plane-wave PAW DFT code. That relaxed the cell's atoms again at its volume, to 0.003 eV/Å, and found its force constants by perturbation theory, at 500 eV and Γ. They were interpolated to 4×4×4 wavevectors, with the long-ranged forces of the Born charges. A mode's diffusivity sums its couplings to the others by the heat flux, and we gave that sum's delta function a Gaussian's standard deviation of 1 meV, which is four spacings of the lower half of the modes. The modes have Bose–Einstein statistics, and the structure is frozen at every temperature. Anharmonicity, the long free paths of sound waves, any electrons' heat and a film's interfaces are left out.", "known_error": "It usually reads low, and it failed its check on films. For about 55 bulk oxide glasses at room temperature, it gave a median 0.8 of the measured value, and 0.65 to 1.1 for eight in ten. About a quarter of those were measured as diffusivities, which we multiplied by our own heat capacities. For 19 oxide and nitride films the median was 0.8 too, but that range was 0.5 to 1.6, and it predicted the changes between one laboratory's films no better than assuming none. In–Zn and In–Ga–Zn oxides read 0.45 to 0.75, and no oxide of Hf or Zr could be checked. Other temperatures are nearly unchecked, and the cold values can be much lower still, as Si₃N₄'s was at 100 K.", "at_300_k_w_per_m_k": 0.769, "along_x_y_and_z_at_300_k_w_per_m_k": [0.767, 0.8, 0.741], "by_temperature_w_per_m_k": {"100 K": 0.42, "150 K": 0.557, "200 K": 0.654, "250 K": 0.722, "300 K": 0.769, "400 K": 0.828, "500 K": 0.86, "600 K": 0.879}}, "dielectric_response": {"method": "Perturbation theory in r²SCAN+rVV10 by our DFT code, on a shifted 2×2×2 mesh, with the ions' part from the harmonic modes at Γ. One soft mode can dominate that part in a cell.", "known_error": "These weren't themselves checked against measurements. In 356 oxide cells both constants were a median 2% above those of a method in VASP, whose static constant erred by about 25% against measured oxides. That one was 1.6 to 1.8 times too high for five of nine films with much La or Zr, and only 0.4 to 0.6 of the four highest measured constants, those of Nb₂O₅, SrTa₂O₆, LaLuO₃ and a bismuth borate.", "electronic_dielectric_constant": 4.34, "static_dielectric_constant": 14.3, "mean_born_charges_e": {"In": 3.36, "O": -2.09, "Sn": 4.06, "Zn": 2.23}}, "notes_on_the_results": {"remarks": ["1 of the 6 melts showed Bragg peaks at first, and ended amorphous only when cooled again, faster."]}, "run_times": ["r²SCAN+rVV10 relaxation, perturbation theory with a field and Allen–Feldman sums in our DFT code (102 atoms): 694 s on 16 vCPUs (AMD EPYC)."]}